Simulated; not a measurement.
{"formula": "CaPd4P2", "space_group": "Cmmm", "property": "orbital make-up of the electronic states", "method": {"name": "r²SCAN, with Löwdin's projections of the states", "program": "our DFT code", "known_error": "In our tests on 61 crystals, our DFT code and VASP agreed within 0.05 eV on a centre and 1 point on a share nine times in ten, but another choice of orbitals often changes a share by 10 to 60% of itself, and typically moves a centre by 0.1 eV, or by 0.3 for an early metal's d and 0.7 for a metal's p."}, "notes": ["Our DFT code projects the states on free atoms' orbitals, made orthogonal by Löwdin's method, and our own script averages over energy, so counts and shares are approximate.", "A shell's centre is the mean energy of the middle 80% of its filled states, over all its element's atoms, and its marks are the means around their 10% and 90% points. Its count includes its share of the bonds, so a formally empty shell has one too.", "Energies are from the Fermi level, and states are counted down to −12 eV, or −17 for P 3p. A shell may have gaps between its marks, so its centre is a mean and needn't be a level. Weight in a distant band can pull a mark far out, and the centre too.", "Densities of states are of both spins, and are converged to about 5%, except beside narrow peaks and in dips. Those at the Fermi level are averaged over about 0.1 eV, so beside a steep edge they take in its tail.", "The rest of the states lies in shells that aren't named, such as most elements' outer s, or in no orbital, as between the atoms. Most metals' empty p shells aren't projected on, so their neighbours' counts and shares take in part of that weight.", "The empty d shell of Ca is projected on for the shares, and not for the counts.", "The d shell of Ca is wide enough to take in part of the neighbours' states, so its weight at the Fermi level can be too high."], "caution": "The crystal's structure or ground state is in some doubt; see the notes after the results.", "structure": {"cell": {"a": 4.116, "b": 13.128, "c": 4.148}, "sites": [["Ca", "2a", 0, 0, 0], ["Pd", "4i", 0, 0.3291, 0], ["Pd", "4j", 0, 0.1756, 0.5], ["P", "4j", 0, 0.416, 0.5]], "relaxed_in": "r²SCAN", "starting_structure": "a calculated one from the Open Quantum Materials Database"}, "values": {"filled_shells": {"Pd 4d": {"electrons_per_atom": 9.3, "centre_eV": -3.19, "lower_mark_eV": -5.3, "upper_mark_eV": -1.3}, "P 3p": {"electrons_per_atom": 3.7, "centre_eV": -4.81, "lower_mark_eV": -7.6, "upper_mark_eV": -0.8}}, "states_at_the_fermi_level_per_eV_per_atom": 0.36, "mean_states_per_eV_per_atom_in_ranges_from_the_fermi_level": {"−1.5 to 0 eV": 0.56, "−0.3 to 0 eV": 0.4, "0 to 0.3 eV": 0.33, "0 to 1.5 eV": 0.32}, "shares_at_the_fermi_level_percent": {"Pd 4d": 48, "P 3p": 27, "Ca 3d": 9, "the rest": 15}, "states_at_the_fermi_level_per_eV_per_atom_of_its_element": {"Ca 3d": 0.23, "Pd 4d": 0.3, "P 3p": 0.34}}, "ground_state": {"method": "r²SCAN", "program": "our DFT code", "energy_above_hull_meV_per_atom": 31, "magnetic_order": "none"}, "notes_on_the_results": {"notes": ["Within 1.5 eV of the Fermi level the density of states, per eV and atom and averaged over about 0.1 eV, is highest (0.76) at −0.55 eV. Within 1.5 eV of the Fermi level it is lowest (0.25) at the upper end of that range.", "The remaining notes are on the crystal's structure and ground state.", "The crystal lies 31 meV per atom above another structure of this formula, one built by analogy with a form of CePt₄P₂, in space group Pnma."]}, "run_times": {"this_property": ["Our DFT code, r²SCAN single point with density of states, 2 runs (7 atoms, 9×9×9 k-mesh, 4,624-point k-mesh for the density of states): 20 s each on 16 vCPUs (AMD EPYC).", "Of these, the runs added for the analysis of the shells (methods run: r²SCAN) used 5.3 vCPU-minutes.", "Of these, the runs added for the analysis of the Fermi level (methods run: r²SCAN) used 5.3 vCPU-minutes.", "A calculation may also rest on runs that weren't added for it."]}}